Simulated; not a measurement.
{"formula": "La2Pd3Al9", "space_group": "C2/c", "property": "relaxed structure and formation energy", "method": {"name": "r²SCAN", "program": "dft", "known_error": "On alloys and other crystals with few anions or none in our tests, it missed measured formation enthalpies by 0.05 eV per atom and volumes by 1.5% on average. Its competing phases and elements may have used any of our builds. Put on one zero, their energies agreed within 0.13 meV per atom in nine of ten, but about one magnetic run in fifty ended in another state."}, "notes": ["A learned potential took the relaxation's first steps, and DFT finished it. No distortion of lower symmetry was looked for, except any that an order of spins or orbitals brings, so the crystal may be unstable against one.", "The hull is built from a list of measured and predicted phases of these elements, in the same method. Most of those were relaxed by a learned potential and then loosely by DFT, which in a few left the potential's cell as it was.", "In our tests the cohesive energies of 22 transition metals missed by 0.4 eV per atom on average, and a compound carries its elements' errors in proportion.", "The states at the Fermi level are averaged over about 0.1 eV.", "A label such as Pd1 counts that element's sites, in the structure's order.", "The formation energy is relative to double hcp La, fcc Pd (ferromagnetic in r²SCAN, unlike the real metal; the moments lower that metal by about 10 meV per Pd atom) and fcc Al."], "structure": {"cell": {"a": 13.483, "b": 7.732, "c": 10.634, "beta": 114.77}, "sites": [["La", "8f", 0.1692, 0.0844, 0.2504], ["Pd", "4c", 0.25, 0.25, 0], ["Pd", "8f", 0.085, 0.2434, 0.5002], ["Al", "4e", 0, 0.3775, 0.25], ["Al", "8f", 0.0594, 0.0889, 0.9277], ["Al", "8f", 0.0978, 0.4164, 0.0469], ["Al", "8f", 0.1006, 0.3192, 0.7473], ["Al", "8f", 0.2226, 0.4201, 0.4294]], "relaxed_in": "r²SCAN", "before_relaxation": {"source": "a calculated one from the Alexandria database", "space_group": "C2/c", "cell": {"a": 13.527, "b": 7.772, "c": 10.694, "beta": 114.75}, "sites": [["La", "8f", 0.1688, 0.0839, 0.2502], ["Pd", "4c", 0.25, 0.25, 0], ["Pd", "8f", 0.0846, 0.2441, 0.5001], ["Al", "4e", 0, 0.3776, 0.25], ["Al", "8f", 0.0595, 0.0881, 0.9274], ["Al", "8f", 0.0996, 0.4167, 0.0516], ["Al", "8f", 0.1013, 0.3182, 0.7478], ["Al", "8f", 0.2231, 0.4195, 0.4291]]}}, "values": {"formation_energy_eV_per_atom": -0.699, "energy_above_hull_meV_per_atom": 21, "cohesive_energy_eV_per_atom": 4.45, "band_gap_eV": 0.0, "states_at_fermi_level_per_eV_per_atom": 0.39, "unenhanced_sommerfeld_coefficient_mJ_per_K2_per_mol_of_atoms": 0.92, "density_g_per_cm3": 5.54, "volume_Å3_per_atom": 17.98, "magnetic_order": "none", "dimensions_of_bonding": 3, "is_polar": false, "nearest_neighbours_Å": {"Pd–Al": 2.61, "La–Al": 3.09}, "neighbours": {"La": "11 Al at 3.09 to 3.25 Å and 6 Pd at 3.50 to 3.56 Å", "Pd1 and Pd2": "8 Al at 2.61 to 2.70 Å and 4 La at 3.50 to 3.56 Å", "Al1": "2 Pd at 2.63 Å, 6 Al (2 at 2.72, 2 at 2.82 and 2 at 2.98 Å) and 2 La at 3.21 Å", "Al2 and Al5": "3 Pd at 2.64 to 2.70 Å, 5 Al at 2.78 to 2.99 Å and 3 La at 3.09 to 3.16 Å", "Al3": "3 Pd (1 at 2.64, 1 at 2.66 and 1 at 2.67 Å), 8 Al at 2.72 to 3.29 Å and 2 La at 3.23 and 3.24 Å", "Al4": "2 Pd at 2.61 and 2.65 Å, 8 Al at 2.72 to 3.29 Å and 2 La at 3.18 and 3.25 Å [distorted icosahedron]"}, "lowest_mixture_of_other_formulas": [{"formula": "LaPd2Al5", "space_group": "Immm", "share_of_atoms": 0.762, "formation_energy_eV_per_atom": -0.754, "structure_is_by_analogy": true}, {"formula": "La2PdAl7", "space_group": "I4_1md", "share_of_atoms": 0.238, "formation_energy_eV_per_atom": -0.611, "structure_is_by_analogy": true}], "energy_above_that_mixture_meV_per_atom": 21}, "notes_on_the_results": {"notes": ["Another structure of this formula, one built by analogy with a form of Tb₂Pd₃Al₉, in space group Cmcm, is level with the crystal, and has nearly the same volume.", "No lower state came from starting with parallel or opposed spins. The first, coarse run had moments, which died in the relaxation."]}, "run_times": {"relaxation_and_ground_state": ["The learned potential PET-MAD, first guess at the structure, which DFT may not use (28 atoms): 16 s on 4 vCPUs (AMD EPYC).", "r²SCAN single point, 11 runs: from 13 s (28 atoms, 72 k-points, light settings) to 60 s (56 atoms, 36 k-points, spin-polarised, light settings) on 16 vCPUs (AMD EPYC), summing to 4.9 min.", "r²SCAN relaxation, 2 runs (28 atoms, 100 k-points, spin-polarised, 4 steps): 49 to 50 s each on 16 vCPUs (AMD EPYC).", "r²SCAN single point with band energies (28 atoms, 100 k-points, bands at 161 k-points): 31 s on 16 vCPUs (AMD EPYC).", "Together these used 1.9 vCPU-hours."]}}